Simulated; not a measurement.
{"formula": "CuZnGaSe3", "space_group": "Cm", "property": "self-trapping of a carrier as a small polaron", "of": {"carrier": "electron"}, "method": {"name": "r²SCAN supercell at one k-point, searched from several distortions in PBEsol, with the carrier's self-interaction avoided by taking its energy from an orbital of the distorted, neutral cell and its forces from a run with a twentieth of it, and corrected for the cell's size", "program": "VASP 6.6.1, with our DFT code for the permittivities, and pydefect 0.10.1 for the correction", "known_error": "In 34 cases in oxides and halides, of which only three were free holes, it agreed with measurement on whether a carrier traps itself."}, "notes": ["A starting distortion around a single atom was calculated for Ga, and for no other element.", "The remaining notes are on the crystal's structure and ground state.", "r²SCAN puts Cu's and Ag's filled d levels too high, so such a compound's gap is typically 0.6 to 1.1 eV too narrow, and can close."], "structure": {"cell": {"a": 13.153, "b": 3.971, "c": 5.63, "beta": 115.33}, "sites": [["Cu", "2a", 0, 0, 0], ["Zn", "2a", 0.3358, 0, 0.3422], ["Ga", "2a", 0.6635, 0, 0.6838], ["Se", "2a", 0.1636, 0, 0.4212], ["Se", "2a", 0.4996, 0, 0.763], ["Se", "2a", 0.8347, 0, 0.0857]], "relaxed_in": "r²SCAN", "starting_structure": "a calculated one from the Materials Project"}, "values": {"trapping_energy_eV": 0.0}, "ground_state": {"method": "r²SCAN", "program": "our DFT code", "energy_above_hull_meV_per_atom": 15, "magnetic_order": "none"}, "notes_on_the_results": {"notes": ["The supercell has 48 atoms, and its images lie 9.7 Å apart. In that cell, at one mean-value k-point, away from Γ, VASP relaxed two starting distortions with PBEsol, and then with r²SCAN the lowest that stayed localised. In r²SCAN, at that k-point, the undistorted cell's lowest empty orbital is 55% on Se, 28% on Ga, 10% on Cu and 7% on Zn, counting only what lies within spheres about the atoms, which would miss much of it if it is s-like. The electron's level is the energy of the lowest empty orbital of the distorted, neutral cell.", "A localised electron is only metastable, and costs 1.00 eV more than a free one at the conduction-band bottom. So the trapping energy is given as 0. Its level lies 0.56 eV above that edge, and the distortion costs 0.44 eV.", "31% of its orbital is on one Ga, with 41% in all on four Se nearby. The Ga's 4 bonds to Se, of 2.38 to 2.48 Å, lengthen by between 0.11 and 0.16 Å.", "These energies already include pydefect's correction for the cell's small size, mostly for the ions' polarisation beyond it. It lowers the electron's energy by 0.06 eV and deepens its level by 0.12 eV, but those parts depend on the supercell, and only the totals belong to the crystal. The correction uses a high-frequency permittivity of 7.6 to 8.0 by axis, and a static permittivity of 10.3 to 10.9 by axis, from our DFT code's perturbation theory with r²SCAN. That functional gives this crystal a direct gap of only 0.43 eV, so the permittivity is a rough one, from a coarse k-mesh that avoids the points of high symmetry."]}, "run_times": {"this_property": ["Our DFT code, r²SCAN single point (6 atoms, 64 k-points): 9 s on 4 vCPUs (AMD EPYC).", "Our DFT code, r²SCAN DFPT permittivity and Born charges with their ground state (6 atoms, 72 k-points): 1.7 min on 16 vCPUs (AMD EPYC).", "Our DFT code, r²SCAN DFPT Γ-point phonons with their ground state (6 atoms, 72 k-points): 6.8 min on 16 vCPUs (AMD EPYC).", "pydefect, finite-size charge corrections, 3 runs: 2 to 3 s each on 4 vCPUs (AMD EPYC), summing to 8 s."]}}